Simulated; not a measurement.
{"formula": "Pd2RhSe4", "space_group": "P-1", "property": "relaxed structure and formation energy", "method": {"name": "r²SCAN", "program": "dft", "known_error": "On compounds other than oxides and halides in our tests, it missed measured formation enthalpies by 0.06 eV per atom and volumes by 1.6% on average. Its competing phases and elements may have used any of our builds. Put on one zero, their energies agreed within 0.13 meV per atom in nine of ten, but about one magnetic run in fifty ended in another state."}, "notes": ["A learned potential took the relaxation's first steps, and DFT finished it. No distortion of lower symmetry was looked for, except any that an order of spins or orbitals brings, so the crystal may be unstable against one.", "The hull is built from a list of measured and predicted phases of these elements, in the same method. Most of those were relaxed by a learned potential and then loosely by DFT, which in a few left the potential's cell as it was.", "In our tests the cohesive energies of 22 transition metals missed by 0.4 eV per atom on average, and a compound carries its elements' errors in proportion.", "The states at the Fermi level are averaged over about 0.1 eV.", "A label such as Se1 counts that element's sites, in the structure's order.", "The formation energy is relative to fcc Pd (ferromagnetic in r²SCAN, unlike the real metal; the moments lower that metal by about 10 meV per Pd atom), fcc Rh and trigonal Se.", "Our list of phases has no other structure of this formula, so none was compared."], "values": {"formation_energy_eV_per_atom": -0.363, "energy_above_hull_meV_per_atom": 81, "cohesive_energy_eV_per_atom": 3.76, "band_gap_eV": 0.0, "states_at_fermi_level_per_eV_per_atom": 0.5, "unenhanced_sommerfeld_coefficient_mJ_per_K2_per_mol_of_atoms": 1.17, "density_g_per_cm3": 7.7, "volume_Å3_per_atom": 19.45, "magnetic_order": "none", "dimensions_of_bonding": 3, "is_polar": false, "nearest_neighbours_Å": {"Pd–Se": 2.49, "Rh–Se": 2.52}, "neighbours": {"Pd": "6 Se (5 at 2.49 to 2.57 and 1 at 3.44 Å), 1 Pd at 3.09 Å and 1 Rh at 3.14 Å [PdSe₅ square pyramid]", "Rh": "6 Se (2 at 2.52, 2 at 2.53 and 2 at 2.54 Å) [RhSe₆ octahedron, angles 78 to 102°]", "Se1": "3 Pd (2 at 2.49 and 1 at 2.57 Å) and 1 Rh at 2.52 Å", "Se2": "3 Pd (1 at 2.52, 1 at 2.55 and 1 at 3.44 Å) and 2 Rh at 2.53 and 2.54 Å"}, "shortest_distances_of_other_pairs_Å": {"Rh–Rh": 3.94}, "lowest_mixture_of_other_formulas": [{"formula": "PdSe", "space_group": "P4_2/m", "share_of_atoms": 0.571, "formation_energy_eV_per_atom": -0.389, "structure_is_from": "the Materials Project"}, {"formula": "RhSe2", "space_group": "Pnma", "share_of_atoms": 0.429, "formation_energy_eV_per_atom": -0.517, "structure_is_from": "the Materials Project"}], "energy_above_that_mixture_meV_per_atom": 81}, "structure": {"cell": {"a": 3.937, "b": 6.245, "c": 6.289, "alpha": 64.55, "beta": 86.74, "gamma": 77.41}, "sites": [["Pd", "2i", 0.3371, 0.4522, 0.3114], ["Rh", "1a", 0, 0, 0], ["Se", "2i", 0.0923, 0.7777, 0.4412], ["Se", "2i", 0.4138, 0.2428, 0.0367]], "relaxed_in": "r²SCAN", "before_relaxation": {"source": "a calculated one from the Alexandria database", "space_group": "P-1", "cell": {"a": 3.999, "b": 6.195, "c": 6.327, "alpha": 64.65, "beta": 87.33, "gamma": 76.7}, "sites": [["Pd", "2i", 0.3506, 0.4482, 0.3166], ["Rh", "1a", 0, 0, 0], ["Se", "2i", 0.0778, 0.7871, 0.4433], ["Se", "2i", 0.4105, 0.247, 0.0318]]}}, "notes_on_the_results": {"notes": ["Through its 6 Se, Pd shares a face with 1 Rh, edges with 6 Pd, and corners with 6 Rh. Through its 6 Se, Rh shares faces with 2 Pd, edges with 2 Rh, and corners with 12 Pd.", "No lower state came from starting with parallel or opposed spins."]}, "run_times": {"relaxation_and_ground_state": ["The learned potential PET-MAD, first guess at the structure, which DFT may not use (7 atoms): 14 s on 4 vCPUs (Intel Xeon).", "r²SCAN single point, 6 runs (7 atoms): from 13 s (72 k-points, spin-polarised) to 15 s (270 k-points, light settings) on 4 vCPUs (AMD EPYC), summing to 84 s.", "r²SCAN single point, 9 runs: from 9 s (7 atoms, 270 k-points, spin-polarised, light settings) to 26 s (14 atoms, 162 k-points, spin-polarised, light settings) on 16 vCPUs, summing to 2.5 min.", "r²SCAN relaxation (7 atoms, 288 k-points, 8 steps): 16 s on 16 vCPUs (AMD EPYC).", "r²SCAN single point with band energies (7 atoms, 360 k-points, bands at 898 k-points): 18 s on 16 vCPUs (AMD EPYC).", "Together these used 56 vCPU-minutes."]}}